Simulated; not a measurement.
{"formula": "BaSrTiSe4", "space_group": "P2_1/m", "property": "refractive index and optical absorption", "method": {"name": "r²SCAN+rVV10 by independent particles, moved to HSE06's gap, without excitons, local fields, phonons or spin–orbit coupling", "program": "dft", "known_error": "In our tests on 54 crystals with direct gaps over 1.2 eV, it missed the refractive index measured below the gap by 3% on average, while Abbe numbers were about a quarter too high, and absorption near the edge was often only half the measured."}, "notes": ["The onsets share the error of HSE06's gap. In our tests on 150 semiconductors to which it gave 1 to 4 eV, HSE06 missed the measured gap by 0.3 eV on average, and was up to about 1 eV too narrow in ionic ones.", "Coordinates of k are in the reciprocal axes of the conventional cell.", "The remaining notes are on the crystal's structure and ground state.", "The gap in r²SCAN+rVV10 is typically 20 to 30% too narrow, by our tests."], "values": {"refractive_index_at_long_wavelengths": 2.43, "electronic_permittivity": 5.92, "refractive_index_at_589_nm": 2.67, "refractive_index_at_589_nm_by_polarisation": {"at 19° from c": 2.63, "at 37° from a": 2.67, "along b": 2.7}, "birefringence_at_long_wavelengths": 0.028, "birefringence_at_589_nm": 0.072, "abbe_number": null, "onset_of_direct_absorption_at_1_per_μm_eV": 2.71, "onset_above_band_gap_eV": 0.14, "onset_of_direct_absorption_at_10_per_μm_eV": 3.0, "direct_absorption_at_589_nm_per_μm": 0, "efficiency_of_an_ideal_solar_cell_0.5_μm_thick_by_direct_absorption_percent": 8.2}, "structure": {"cell": {"a": 7.053, "b": 6.983, "c": 8.948, "beta": 108.31}, "sites": [["Ba", "2e", 0.2284, 0.25, 0.4305], ["Sr", "2e", 0.277, 0.25, 0.9502], ["Ti", "2e", 0.7198, 0.25, 0.8067], ["Se", "2e", 0.903, 0.25, 0.0767], ["Se", "2e", 0.9172, 0.25, 0.6339], ["Se", "4f", 0.4911, 0.5086, 0.7485]], "relaxed_in": "r²SCAN+rVV10", "starting_structure": "a calculated one from the Alexandria database"}, "ground_state": {"method": "r²SCAN+rVV10", "program": "dft", "energy_above_hull_meV_per_atom": 19, "magnetic_order": "none"}, "notes_on_the_results": {"notes": ["Every transition is moved up by 0.55 eV, which makes the least direct gap 2.60 eV, as in HSE06. The band gap in HSE06 is 2.57 eV, and without phonons nothing is absorbed between the two.", "The transition across r²SCAN+rVV10's least direct gap, at a point near k = (0.27, 0, 0.02), is weak: its Kane energy 2|p|²/m is 0.02 eV, as a mean over polarisations. The first transition at that point whose mean Kane energy is 1 eV or more lies 1.55 eV higher.", "Some polarisation reaches 1 per μm at 2.68 eV, and at 2.96 eV all of them do, a spread of 0.28 eV. The first polarisation lies along b and the last at 39° from a, 90° apart.", "Up to 10 eV, the mean ε₂, smoothed by 0.1 eV, has peaks of 7.6 at 4.2 eV and 6.1 at 6.4 eV.", "The mean index rises by 0.2623 from 656 to 486 nm, for an Abbe number of 6.4, which doesn't count, since the crystal absorbs at or near those wavelengths.", "Sunlight (AM1.5G) offers 5.4 mA/cm² above the band gap of 2.57 eV, of which a film 500 nm thick on a mirror, with no reflection at its front, absorbs 3.9. With only the radiative loss of a perfect absorber with that gap, a film's efficiency would be 8.2%."]}, "run_times": {"this_property": ["HSE06 single point with band energies (14 atoms, 24 k-points, bands at 7 k-points): 22 s on 16 vCPUs (AMD EPYC).", "r²SCAN+rVV10 single point with independent-particle optics (14 atoms, 48 k-points, 200 bands, k·p interpolation between the k-points): 2.2 min on 4 vCPUs (AMD EPYC).", "r²SCAN+rVV10 single point with independent-particle optics (14 atoms, 48 k-points, 1 k-point for the optics, 57 empty bands): 55 s on 4 vCPUs (AMD EPYC).", "Together these used 18 vCPU-minutes."]}}